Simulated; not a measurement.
{"formula": "La12AgAl3", "space_group": "P4/mmm", "property": "orbital make-up of the electronic states", "method": {"name": "r²SCAN, with Löwdin's projections of the states", "program": "our DFT code", "known_error": "In our tests on 61 crystals, our DFT code and VASP agreed within 0.05 eV on a centre and 1 point on a share nine times in ten, but another choice of orbitals often changes a share by 10 to 60% of itself, and typically moves a centre by 0.1 eV, or by 0.3 for an early metal's d and 0.7 for a metal's p."}, "notes": ["Our DFT code projects the states on free atoms' orbitals, made orthogonal by Löwdin's method, and our own script averages over energy, so counts and shares are approximate.", "A shell's centre is the mean energy of the middle 80% of its filled states, over all its element's atoms, and its marks are the means around their 10% and 90% points. Its count includes its share of the bonds, so a formally empty shell has one too.", "Energies are from the Fermi level, and states are counted down to −12 eV, or −17 for La 5d and Al 3p. A shell may have gaps between its marks, so its centre is a mean and needn't be a level. Weight in a distant band can pull a mark far out, and the centre too.", "Densities of states are of both spins, and are converged to about 5%, except beside narrow peaks and in dips. Those at the Fermi level are averaged over about 0.1 eV, so beside a steep edge they take in its tail.", "The rest of the states lies in shells that aren't named, such as most elements' outer s, or in no orbital, as between the atoms. Most metals' empty p shells aren't projected on, so their neighbours' counts and shares take in part of that weight.", "The d shell of La is wide enough to take in part of the neighbours' states, so its weight in the filled states and at the Fermi level can be too high.", "The f shell of La is empty in the free atom, so its count is mixed in from other states, and its weight in the filled states and at the Fermi level depends much on the projection."], "values": {"filled_shells": {"La 5d": {"electrons_per_atom": 2.3, "centre_eV": -1.04, "lower_mark_eV": -3.3, "upper_mark_eV": -0.2}, "La 4f": {"electrons_per_atom": 0.1, "centre_eV": -0.77, "lower_mark_eV": -2.4, "upper_mark_eV": -0.1}, "Ag 4d": {"electrons_per_atom": 9.8, "centre_eV": -4.47, "lower_mark_eV": -4.6, "upper_mark_eV": -4.4}, "Al 3p": {"electrons_per_atom": 2.1, "centre_eV": -1.19, "lower_mark_eV": -2.0, "upper_mark_eV": -0.4}}, "states_at_the_fermi_level_per_eV_per_atom": 1.27, "mean_states_per_eV_per_atom_in_ranges_from_the_fermi_level": {"−1.5 to 0 eV": 1.26, "−0.3 to 0 eV": 1.09, "0 to 0.3 eV": 1.27, "0 to 1.5 eV": 1.42}, "shares_at_the_fermi_level_percent": {"La 5d": 75, "Al 3p": 9, "La 4f": 8, "the rest": 8}, "states_at_the_fermi_level_per_eV_per_atom_of_its_element": {"La 5d": 1.28, "La 4f": 0.13, "Ag 4d": 0.094, "Al 3p": 0.59}}, "structure": {"cell": {"a": 4.986, "c": 19.955}, "sites": [["La", "1a", 0, 0, 0], ["La", "1b", 0, 0, 0.5], ["La", "2g", 0, 0, 0.2492], ["La", "4i", 0, 0.5, 0.1272], ["La", "4i", 0, 0.5, 0.3751], ["Ag", "1c", 0.5, 0.5, 0], ["Al", "1d", 0.5, 0.5, 0.5], ["Al", "2h", 0.5, 0.5, 0.2483]], "relaxed_in": "r²SCAN", "starting_structure": "a calculated one from the Alexandria database"}, "ground_state": {"method": "r²SCAN", "program": "our DFT code", "energy_above_hull_meV_per_atom": 59, "magnetic_order": "none"}, "notes_on_the_results": {"notes": ["Within 1.5 eV of the Fermi level the density of states, per eV and atom and averaged over about 0.1 eV, is highest (2.13) at +1.20 eV. Within 1.5 eV of the Fermi level it is lowest (0.97) at the lower end of that range."]}, "run_times": {"this_property": ["Our DFT code, r²SCAN single point with density of states (16 atoms, 147 k-points, 676-point k-mesh for the density of states): 54 s on 16 vCPUs (AMD EPYC)."]}}